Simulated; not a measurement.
{"formula": "MgIn4Bi2", "space_group": "Cmmm", "property": "electric field gradients and quadrupole couplings", "method": {"name": "r²SCAN+rVV10", "program": "dft", "known_error": "In our tests on 74 crystals, 83 quadrupole couplings of various elements lay typically 10% from the measured ones, and within 25% four times in five, though small ones can be far off."}, "notes": ["The gradients are for atoms at rest. Vzz is the tensor's principal value of largest size. A coupling is the size of eQVzz/h, for the isotope's tabulated quadrupole moment Q (Stone, IAEA, INDC(NDS)-0833, 2021, and for Bi arXiv:2503.19488). A site's number counts its element's sites in the structure's order. The gradients are calculated with harder PAW data than usual, which can change the gradients at elements other than Bi by about a tenth.", "Spin–orbit coupling is left out, which can move the gradients at and beside In and Bi. In our tests it moved some heavy elements' by next to nothing, and Bi's in Bi₂Se₃ by over half.", "At Mg, In1 and In2, a coarser mesh of k-points may change the gradient by up to a quarter, or by 0.04 × 10²¹ V/m² where it is small."], "structure": {"cell": {"a": 8.726, "b": 10.257, "c": 4.383}, "sites": [["Mg", "2a", 0, 0, 0], ["In", "4e", 0.25, 0.25, 0], ["In", "4j", 0, 0.2693, 0.5], ["Bi", "4h", 0.2499, 0, 0.5]], "relaxed_in": "r²SCAN+rVV10", "starting_structure": "a calculated one from the Alexandria database"}, "values": {"sites": {"Mg": {"Vzz_1e21_V_per_m2": 1.33, "asymmetry": 0.19, "isotope": "25Mg", "quadrupole_coupling_size_MHz": 6.42, "highest_NQR_line_MHz": 1.91}, "In1": {"Vzz_1e21_V_per_m2": 6.38, "asymmetry": 0.33, "isotope": "115In", "quadrupole_coupling_size_MHz": 119, "highest_NQR_line_MHz": 19.7}, "In2": {"Vzz_1e21_V_per_m2": 5.52, "asymmetry": 0.25, "isotope": "115In", "quadrupole_coupling_size_MHz": 103, "highest_NQR_line_MHz": 17.1}, "Bi": {"Vzz_1e21_V_per_m2": 42.4, "asymmetry": 0.14, "Vzz_axis": "along b", "isotope": "209Bi", "quadrupole_coupling_size_MHz": 432, "highest_NQR_line_MHz": 71.9}}}, "ground_state": {"method": "r²SCAN+rVV10", "program": "dft", "energy_above_hull_meV_per_atom": 85, "magnetic_order": "none"}, "notes_on_the_results": {"notes": ["By Löwdin's projections, Bi's p orbital along the axis of Vzz holds 0.93 electrons, and the two across it 1.21 each on average. These counts move charge from anions to cations, so they compare only between sites with like neighbours, and to about 0.03 electron. In our tests such counts followed large changes of a gradient, but not always those of about 10%."]}, "run_times": {"this_property": ["r²SCAN+rVV10 single point with electric field gradients, 2 runs (7 atoms, 800 eV cutoff): 33 s (1,024 k-points) and 34 s (2,016 k-points) on 16 vCPUs (AMD EPYC).", "r²SCAN+rVV10 single point (7 atoms, 432 k-points): 30 s on 4 vCPUs (AMD EPYC).", "Together these used 20 vCPU-minutes."]}}